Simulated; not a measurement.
{"formula": "InAs", "space_group": "F-43m", "property": "the band gap in LAK, TASK, mTASK or HLE17, semilocal stand-ins for a hybrid", "method": {"name": "a meta-GGA made for gaps, starting from the crystal as relaxed in r²SCAN+rVV10", "program": "VASP 6.6.1", "settings": {"functional": "LAK"}, "run_in": "LAK", "in_general": "Each meta-GGA is self-consistent on the ground state's structure and magnetic order, without spin–orbit coupling. In our tests against measured gaps, mean errors for s–p semiconductors and wide-gap insulators were: TASK +0.1 and −0.5 eV, mTASK +0.4 and +0.5, LAK −0.2 and −2.4, HLE17 −0.3 and −1.7, and r²SCAN −0.6 and −2.5. All were low for oxides with empty d shells, and TASK averaged −0.7 in oxides and fluorides. VASP gives the levels, and our own scripts find the band edges. Any check in GPAW calls Libxc through a wrapper of our own for LAK and HLE17, and makes some of its PAW files afresh."}, "values": {"band_gap_in_LAK_in_eV": 0.59, "excess_of_the_least_direct_gap_over_the_band_gap_in_LAK_in_eV": 0}, "structure": {"cell": {"a": 6.083}, "sites": [["In", "4a", 0, 0, 0], ["As", "4c", 0.25, 0.25, 0.25]], "relaxed_in": "r²SCAN+rVV10", "starting_structure": "a measured one from the Crystallography Open Database"}, "notes_on_the_results": {"notes": ["Band gap in LAK, by VASP, on the structure that r²SCAN+rVV10 gave: 0.59 eV, direct, at Γ.", "Band gap in r²SCAN+rVV10 itself, by our DFT code in the ground state: 0.13 eV, direct, at Γ."]}, "run_times": {"this_calculation": ["VASP, LAK ground state and band-edge search (2 atoms, 7×7×7 k-mesh): 43 s on 16 vCPUs (AMD EPYC)."]}}